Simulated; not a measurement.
{"formula": "Tl5US5", "space_group": "C2/m", "property": "electric field gradients and quadrupole couplings", "method": {"name": "r²SCAN+rVV10", "program": "dft", "known_error": "In our tests on 74 crystals, none a known magnet or with a U, 83 quadrupole couplings lay typically 10% from the measured ones, but small ones can be far off, and in four salts with nearly degenerate d orbitals Fe's Mössbauer splittings were mostly 1.6 to 3 times too large."}, "notes": ["The gradients are for atoms at rest. Vzz is the tensor's principal value of largest size. A coupling is the size of eQVzz/h, for the isotope's tabulated quadrupole moment Q (Stone, IAEA, INDC(NDS)-0833, 2021). A site's number counts its element's sites in the structure's order.", "Spin–orbit coupling is left out, which can move the gradients at and beside Tl and U. In our tests it moved some heavy elements' by next to nothing, and Bi's in Bi₂Se₃ by over half.", "We haven't compared a gradient at Tl1, Tl2 and Tl3 with measurement, so the known error doesn't cover it.", "The gradients are those of the magnetic state, whose order, uneven filling of the orbitals or slight distortion can give a site a gradient or an asymmetry that the structure's symmetry forbids. Where it makes a site's atoms differ, the largest is given. An NQR line leaves out the hyperfine field of that order, which would split it.", "The remaining notes are on the crystal's structure and ground state.", "A partly filled 5f shell has several states in r²SCAN, and a calculation can end in one that is up to 0.1 eV per atom above the lowest, with another gap and another ranking of the magnetic orders.", "The ground state's moments on uranium are the spins alone, without the orbital moments that spin–orbit coupling brings. The real moments on uranium, and their order, may be quite different, or they may vanish.", "r²SCAN puts the filled 5f levels of uranium too high and the empty ones too low, so the real gap may be much wider than r²SCAN's.", "With spin–orbit coupling a gap in r²SCAN+rVV10 is usually too narrow, so it needn't be nearer the real one than the gap without.", "r²SCAN+rVV10 can choose the wrong magnetic order, or give one to a crystal that really has none."], "caution": "Some of these results are doubtful; see the notes after them.", "values": {"sites": {"Tl1": {"Vzz_1e21_V_per_m2": -25.0, "asymmetry": 0.68}, "Tl2": {"Vzz_1e21_V_per_m2": 14.1, "asymmetry": 0.19}, "Tl3": {"Vzz_1e21_V_per_m2": 12.6, "asymmetry": 0.25}, "U": {"Vzz_1e21_V_per_m2": null}, "S1": {"Vzz_1e21_V_per_m2": 1.14, "asymmetry": 0.44, "Vzz_axis": "at 90° to its shortest bond (to U)", "isotope": "33S", "quadrupole_coupling_size_MHz": 1.91, "highest_NQR_line_MHz": 0.985}, "S2": {"Vzz_1e21_V_per_m2": -2.59, "asymmetry": 0.85, "Vzz_axis": "towards a neighbouring U", "isotope": "33S", "quadrupole_coupling_size_MHz": 4.35, "highest_NQR_line_MHz": 2.42}, "S3": {"Vzz_1e21_V_per_m2": -1.75, "asymmetry": 0.41, "Vzz_axis": "towards a neighbouring U", "isotope": "33S", "quadrupole_coupling_size_MHz": 2.94, "highest_NQR_line_MHz": 1.51}}}, "structure": {"cell": {"a": 13.649, "b": 5.704, "c": 8.885, "beta": 114.55}, "sites": [["Tl", "2a", 0, 0, 0], ["Tl", "4i", 0.2932, 0, 0.1955], ["Tl", "4i", 0.3581, 0, 0.7095], ["U", "2c", 0, 0, 0.5], ["S", "2d", 0, 0.5, 0.5], ["S", "4i", 0.1353, 0, 0.8013], ["S", "4i", 0.1579, 0, 0.4095]], "relaxed_in": "r²SCAN+rVV10", "starting_structure": "a calculated one from the Alexandria database"}, "ground_state": {"method": "r²SCAN+rVV10", "program": "dft", "energy_above_hull_meV_per_atom": 52, "magnetic_order": "antiferromagnetic"}, "notes_on_the_results": {"notes": ["In 10²¹ V/m², Vzz comes out as +39.1 (asymmetry 0.21) at U. That isn't given as a value, since the f shell may be partly filled, and this calculation can't be relied on for which of its orbitals are filled.", "By Löwdin's projections, S1's p orbital along the axis of Vzz holds 1.51 electrons, and the two across it 1.53 each on average; S2's p orbital along the axis of Vzz holds 1.48 electrons, and the two across it 1.50 each on average; S3's p orbital along the axis of Vzz holds 1.48 electrons, and the two across it 1.51 each on average. These counts move charge from anions to cations, so they compare only between sites with like neighbours, and to about 0.03 electron. In our tests an imbalance of under 0.2 electron followed the gradient poorly.", "Where the asymmetry is near 1, Vzz's sign and axis say little."]}, "run_times": {"this_property": ["r²SCAN+rVV10 single point with electric field gradients (22 atoms, 72 k-points, spin-polarised): 2.6 min on 16 vCPUs (Intel Xeon).", "r²SCAN+rVV10 single point (22 atoms, 72 k-points, spin-polarised): 5.4 min on 16 vCPUs (Intel Xeon).", "Together these used 2.1 vCPU-hours."]}}